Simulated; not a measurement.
{"formula": "ScCuSi", "space_group": "Pnma", "property": "optical response and colour of a metal", "method": {"name": "r²SCAN", "program": "dft", "known_error": "In our tests on 21 metals, its reflectance near 633 nm missed the measured one by 4 percentage points in the median, but by 19 to 28 in copper, TiN and AuAl₂, and in an earlier test by 38 in VN."}, "notes": ["The spectrum is that of independent particles, without local fields or spin–orbit coupling. The free electrons' damping isn't calculated, but taken as 0.1 eV. The transitions between bands are smeared by 0.1 eV, and their lifetimes, which would smooth peaks and dips, are left out.", "A reflectance is a flat surface's at normal incidence, and the colour is that of its mirror reflection in daylight. They and ε are means over polarisations. The film is free-standing and has that mean ε, and the sunlight is AM1.5G. The sphere is far smaller than the wavelength, and a value for a range is a mean over photon energy.", "r²SCAN puts the filled d bands of Cu too high, so any transitions from them begin too low, in a true metal by some tenths of an eV.", "The lowest plasmon is taken as the first energy at which ε₁ rises through zero with an ε₂ under 2, or under 5 if that zero is sharp. The strongest peak of energy loss can lie far higher. Over 8 eV ε₁ often grazes zero, so the plasmon can be many eV wide, and another zero could have counted. Its energy hasn't been tested against measurement."], "structure": {"cell": {"a": 6.553, "b": 3.972, "c": 7.163}, "sites": [["Sc", "4c", 0.0065, 0.25, 0.197], ["Cu", "4c", 0.1593, 0.25, 0.5681], ["Si", "4c", 0.2739, 0.25, 0.8938]], "relaxed_in": "r²SCAN", "starting_structure": "a calculated one from the Materials Project"}, "values": {"unscreened_plasma_energy_of_free_electrons_eV": 2.13, "least_unscreened_plasma_energy_over_polarisations_eV": 1.54, "polarisation_of_plasmon_and_onset": "along c", "lowest_plasmon_eV": 16.68, "interband_onset_eV": null, "reflectance_percent": {"450 nm": 45, "550 nm": 50, "633 nm": 51, "650 nm": 52}, "permittivity_at_633_nm": {"ε1": 3.6, "ε2": 20}, "interband_ε2": {"0.5 eV": 32, "0.75 eV": 34, "1 eV": 30, "1.25 eV": 21, "1.5 eV": 24, "2 eV": 20, "3 eV": 13, "5 eV": 9.5}, "colour_CIELAB": {"L*": 76, "a*": -1, "b*": 5, "C*": 5}, "sunlight_absorbed_by_an_opaque_piece_percent": 48, "daylight_through_a_10_nm_film_percent": 25, "width_of_hyperbolic_range_eV": 0.0, "absorption_of_a_small_sphere_in_water_um2_per_um3": {"400 to 700 nm": 15, "700 to 1350 nm": 4.5}, "mean_interband_ε2_from_800_to_2500_nm": 28}, "ground_state": {"method": "r²SCAN", "program": "dft", "energy_above_hull_meV_per_atom": 0, "magnetic_order": "none"}, "notes_on_the_results": {"notes": ["The free electrons' plasma energy is 2.13 eV (1.5 along a, 2.4 along b and 2.4 along c). The plasmon is given for light polarised along c, where the crystal conducts best. That polarisation's ε₁ first rises through zero at 0.42 eV, but with an ε₂ of 26 that is too damped to count as a plasmon. The lowest zero that is sharp, or has little loss, is the plasmon at 16.68 eV.", "Up to 8 eV, the mean ε₂ of the transitions between bands has a local peak of 26 at 1.6 eV. For light polarised along c, the ε₂ of the transitions between bands is already over 1 at 0.3 eV, the lowest energy that is looked at, so no onset is given. A clear window, in which it stays under 1 just above the plasmon, is looked for only where the plasmon lies under 5 eV.", "At 633 nm, by axis, ε is −1.2 + 17i along a, 7.0 + 18i along b and 5.0 + 24i along c. Depending on the polarisation, it reflects 53% along a, 47% along b and 54% along c, a contrast of 6 points by the unrounded values.", "The absorption of a small sphere of it in water has no strong, clear peak between 0.5 and 5 eV, but rises to 53 μm² per μm³ by 5 eV. The sphere's plasmon needs ε₁ near −3.5 and a small ε₂.", "From 2.22 eV to 3.14 eV, ε₁ is negative for one polarisation and positive for another, and that is the widest of several such stretches. But to count as hyperbolic it has to be larger in size than ε₂ in both, and no such range is 0.05 eV wide. Within that stretch it comes nearest at 2.92 eV, where ε is 3.2 + 11i along a, 6.7 + 17i along b and −2.4 + 13i along c."]}, "run_times": {"this_property": ["r²SCAN single point with independent-particle optics (12 atoms, 320 k-points, 77 empty bands): 30 min on 4 vCPUs (AMD EPYC)."]}}